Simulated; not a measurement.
{"material": "amorphous SiO₂/largely crystalline HfO₂ with an oxide layer of 50% Ac and 50% Sn", "family": "dipole layers between amorphous silica and largely crystalline hafnia", "design": {"dopant": "Ac", "codopant": "Sn", "share": 50}, "added_cations_1e14_per_cm2": {"Ac": 3.63, "Sn": 3.63}, "method": "Learned potentials made this structure. NEP89 quenched the two films, and PET-MAD relaxed them, and then, with every mass set to 25 u, melted the middle of the stack at 5000 K, held it at 3200 K for 4.5 ps, cooled it to 1400 K in 9 ps and then to 100 K, and relaxed it. r²SCAN at 500 eV (PAW, Γ point, dipole correction) then relaxed it for up to 12 steps, towards 0.12 eV/Å. Atoms tagged 0 stayed where the potentials put them, and those tagged 2 moved as one body. The undoped stacks' and crystalline oxides' values were calculated beforehand in the DFT code, with the same PAW files. A threshold shift is the vacuum step of a blank, which is the same stack with a layer of HfO₂, less this stack's.", "check_against_measurements": "This method missed its check: for six elements, differences between mean shifts were 0.32 V off, where 0.25 was allowed and predicting no change gives 0.44. That supports a large change's direction, and not its size. The other quantities are unchecked. No measured shift was compared for Ac. No measured shift was compared for Sn.", "limits": "There is no silicon channel, gate metal or fixed charge, and the layer was put at the interface by hand. The potentials have no explicit long-range electrostatics. PET-MAD's energies favour large dipoles more than r²SCAN's do, so it probably exaggerates differences between layers. The slab's free faces can set its gap. The melt's height is fixed by an assumed volume for each oxide, which the added thickness mostly repeats.", "note": "This is one small glass. Its step scatters from glass to glass by 0.6 to 1.2 V, depending on the layer, so only the mean of many is a prediction. A state's shares are as the DFT code divides it among the atoms, and another division would give other shares.", "zero_of_the_shifts": "The blank only adds HfO₂ to HfO₂, which should shift nothing, yet its vacuum step lies 0.26 ± 0.05 V from that of the stack with no layer, for an unknown cause. So the zero of these shifts is unsure by about that much, and those from the blank were mostly more negative than the measured ones.", "threshold_shift_of_all_cells_V": {"mean": -0.503, "standard_error": 0.077, "cells": 111, "mean_from_the_stack_with_no_layer": -0.244}, "r2SCAN": {"vacuum_step_hafnia_less_silica_eV": 0.807, "slab_gap_eV": 0.798, "highest_filled_state_shares": {"O": 0.96, "Si": 0.0, "Hf": 0.04, "Ac": 0.0, "Sn": 0.0}, "lowest_empty_state_shares": {"O": 0.59, "Si": 0.04, "Hf": 0.02, "Ac": 0.02, "Sn": 0.34}, "threshold_shift_V": -2.484, "largest_force_left_eV_per_angstrom": 1.325, "dopants": {"Ac": {"effective_coordination_number": 5.33, "oxygen_bond_angstrom": 2.519, "share_of_its_oxygens_on_Si": 0.3, "share_of_its_oxygens_on_Hf": 0.7}, "Sn": {"effective_coordination_number": 5.08, "oxygen_bond_angstrom": 2.079, "share_of_its_oxygens_on_Si": 0.25, "share_of_its_oxygens_on_Hf": 0.62}}, "Si_O_Si_bridges": 44, "oxygens_on_one_Si": 8, "O_O_bonds": 0}, "structure_from_the_learned_potentials": {"cell_angstrom": [10.5, 10.5, 30.0], "elements": "O O O O Si O O Si Si Si O O Si O O O O Si Si O O O O O Si Si O Si O O O O O Si Si Si O Si Si Si Si O O O O O O Si O O O O O O O O O O Si Si Si O O Si O O Si O O O Si O O O Hf O O Hf O O O Hf O O Hf O Hf Hf O O O O Hf Hf Hf O O O Hf Hf O O O O O O O Hf Hf Hf Hf O O Hf Hf O O O O Hf O O Hf Hf O Hf O Hf O O O Hf O O O O O O Hf O O O O O Ac O O O Sn O Ac O Ac O O O Sn Sn Sn O O O O Ac O O", "tags": "0100101111100111011011101001101010000000011100100110101000010000011011102121121212222122211211122112222222111111122211111211211212121212222212111111111111111111111111", "positions_angstrom": [[6.782, 2.084, 7.637], [8.387, 8.387, 11.08], [2.41, 1.189, 8.434], [6.141, 0.869, 5.397], [1.329, 8.657, 10.929], [6.708, 7.78, 6.666], [5.151, 7.092, 12.32], [0.212, 1.127, 11.384], [0.019, 5.846, 9.881], [5.272, 8.655, 12.732], [8.874, 1.868, 18.068], [4.824, 8.987, 5.518], [7.979, 6.825, 7.084], [5.536, 1.263, 12.683], [4.47, 5.601, 10.512], [0.298, 7.497, 10.289], [10.348, 5.186, 8.319], [2.734, 2.002, 9.825], [8.198, 7.216, 9.962], [9.706, 1.882, 8.039], [1.317, 2.069, 10.644], [8.334, 6.672, 13.093], [8.943, 5.836, 10.346], [5.014, 4.557, 7.834], [5.089, 0.676, 11.26], [10.426, 5.354, 6.704], [1.465, 5.712, 6.252], [9.634, 3.011, 13.82], [2.06, 9.209, 9.565], [2.702, 5.34, 8.529], [0.974, 5.043, 10.856], [10.083, 3.88, 6.147], [10.132, 1.93, 12.676], [9.359, 0.531, 8.874], [7.016, 2.098, 6.024], [4.957, 0.007, 6.125], [5.346, 5.989, 5.575], [6.513, 0.741, 8.494], [1.21, 9.049, 8.157], [5.143, 7.518, 6.185], [9.977, 2.309, 6.493], [6.604, 6.858, 10.045], [6.848, 8.889, 13.162], [5.318, 4.097, 16.967], [9.336, 6.486, 6.208], [7.905, 10.429, 8.512], [3.602, 1.09, 10.828], [2.366, 6.455, 7.402], [0.948, 1.643, 6.158], [4.983, 9.55, 11.442], [6.077, 1.043, 10.017], [7.331, 5.355, 7.273], [0.755, 10.082, 11.672], [8.602, 1.874, 5.684], [3.597, 3.375, 9.666], [1.222, 7.476, 7.948], [6.362, 3.542, 5.624], [3.753, 7.246, 7.048], [2.174, 0.802, 6.838], [5.808, 6.134, 11.225], [5.979, 4.816, 6.554], [10.334, 9.829, 8.433], [5.356, 10.391, 7.723], [4.13, 4.898, 9.15], [1.809, 9.721, 6.81], [2.154, 7.917, 12.078], [7.441, 5.342, 13.426], [3.577, 0.885, 6.018], [9.428, 0.924, 10.42], [9.238, 4.51, 16.632], [8.314, 8.254, 12.708], [8.545, 7.534, 8.403], [7.724, 5.611, 22.776], [6.089, 1.857, 15.334], [2.472, 6.73, 23.073], [2.56, 6.387, 20.964], [0.736, 7.607, 19.251], [9.474, 1.479, 23.074], [0.563, 7.242, 16.74], [7.721, 8.138, 22.584], [3.514, 2.413, 16.048], [4.222, 4.147, 24.173], [4.214, 2.89, 22.59], [5.972, 8.103, 24.536], [2.471, 1.482, 23.074], [0.268, 4.303, 19.862], [5.974, 6.729, 23.068], [4.221, 9.396, 24.171], [2.474, 5.296, 24.603], [3.718, 2.273, 18.557], [1.491, 9.599, 17.567], [0.719, 8.137, 22.587], [7.733, 8.083, 20.405], [2.38, 0.977, 17.355], [4.476, 2.631, 20.397], [5.975, 5.295, 24.597], [0.72, 2.888, 22.592], [8.972, 9.668, 19.573], [5.358, 1.895, 17.243], [5.973, 1.48, 23.073], [9.473, 2.852, 24.545], [2.47, 8.104, 24.542], [5.972, 0.044, 24.599], [2.473, 0.046, 24.601], [4.222, 0.365, 22.781], [7.722, 2.887, 22.589], [4.929, 4.503, 20.049], [0.644, 6.101, 20.501], [7.635, 0.929, 19.487], [0.598, 2.442, 20.374], [5.399, 8.981, 17.942], [5.632, 6.819, 18.279], [1.346, 4.146, 16.696], [0.722, 9.392, 24.172], [7.723, 9.392, 24.17], [9.473, 0.042, 24.601], [6.734, 0.269, 17.592], [3.711, 8.045, 16.548], [6.143, 6.881, 20.91], [9.811, 8.593, 18.104], [9.336, 6.757, 21.011], [7.723, 0.362, 22.783], [4.408, 6.43, 19.945], [10.209, 2.54, 16.842], [9.471, 8.101, 24.539], [2.367, 7.763, 17.953], [2.503, 1.918, 20.929], [7.724, 4.146, 24.169], [6.004, 1.438, 20.922], [9.471, 5.295, 24.599], [3.779, 8.356, 19.228], [0.723, 4.144, 24.176], [6.33, 8.4, 16.165], [5.971, 2.855, 24.541], [8.385, 7.27, 18.59], [0.723, 0.361, 22.781], [0.724, 5.61, 22.783], [2.471, 2.854, 24.546], [9.474, 6.728, 23.07], [4.214, 8.14, 22.587], [9.368, 1.582, 20.829], [4.221, 5.613, 22.782], [6.446, 9.456, 19.686], [8.341, 4.0, 13.538], [7.572, 10.434, 15.241], [1.016, 1.166, 15.924], [4.397, 8.645, 14.068], [0.989, 1.919, 18.466], [4.806, 2.733, 14.033], [0.721, 6.712, 14.217], [7.165, 4.953, 18.142], [9.417, 9.436, 16.357], [0.805, 9.136, 14.89], [6.558, 5.001, 12.067], [9.304, 9.143, 13.571], [3.59, 5.636, 15.144], [3.35, 4.394, 16.807], [0.213, 5.512, 15.729], [5.009, 7.11, 15.335], [3.013, 5.795, 18.268], [0.359, 4.036, 14.141], [9.181, 2.074, 15.074], [4.227, 0.073, 17.297], [2.172, 5.624, 12.747], [6.474, 2.581, 18.802], [6.484, 5.729, 14.682]]}, "structure_after_r2SCAN": {"cell_angstrom": [10.5, 10.5, 30.0], "elements": "O O O O Si O O Si Si Si O O Si O O O O Si Si O O O O O Si Si O Si O O O O O Si Si Si O Si Si Si Si O O O O O O Si O O O O O O O O O O Si Si Si O O Si O O Si O O O Si O O O Hf O O Hf O O O Hf O O Hf O Hf Hf O O O O Hf Hf Hf O O O Hf Hf O O O O O O O Hf Hf Hf Hf O O Hf Hf O O O O Hf O O Hf Hf O Hf O Hf O O O Hf O O O O O O Hf O O O O O Ac O O O Sn O Ac O Ac O O O Sn Sn Sn O O O O Ac O O", "tags": "0100101111100111011011101001101010000000011100100110101000010000011011102121121212222122211211122112222222111111122211111211211212121212222212111111111111111111111111", "positions_angstrom": [[6.782, 2.084, 7.637], [8.374, 8.242, 11.092], [2.41, 1.189, 8.434], [6.141, 0.869, 5.397], [1.418, 8.544, 10.913], [6.708, 7.78, 6.666], [5.43, 7.34, 12.029], [0.29, 0.99, 11.343], [0.035, 5.767, 9.878], [5.576, 8.709, 12.879], [9.161, 1.546, 17.94], [4.824, 8.987, 5.518], [7.979, 6.825, 7.084], [5.291, 2.368, 12.575], [4.508, 5.585, 10.522], [0.38, 7.374, 10.323], [10.348, 5.186, 8.319], [2.768, 1.978, 9.822], [8.21, 7.132, 9.919], [9.706, 1.882, 8.039], [1.366, 1.986, 10.644], [8.483, 6.452, 13.075], [8.962, 5.769, 10.335], [5.014, 4.557, 7.834], [5.184, 1.117, 11.415], [10.426, 5.354, 6.704], [1.465, 5.712, 6.252], [9.841, 2.834, 13.76], [2.107, 9.139, 9.539], [2.702, 5.34, 8.529], [0.954, 4.829, 10.762], [10.083, 3.88, 6.147], [10.284, 1.734, 12.662], [9.359, 0.531, 8.874], [7.016, 2.098, 6.024], [4.957, 0.007, 6.125], [5.346, 5.989, 5.575], [6.513, 0.741, 8.494], [1.21, 9.049, 8.157], [5.143, 7.518, 6.185], [9.977, 2.309, 6.493], [6.636, 6.74, 9.818], [7.159, 8.786, 13.296], [5.753, 3.707, 16.741], [9.336, 6.486, 6.208], [7.905, 10.429, 8.512], [3.674, 1.054, 10.78], [2.366, 6.455, 7.402], [0.948, 1.643, 6.158], [5.335, 10.115, 12.11], [6.13, 1.158, 10.053], [7.331, 5.355, 7.273], [0.83, 9.964, 11.601], [8.602, 1.874, 5.684], [3.602, 3.377, 9.685], [1.222, 7.476, 7.948], [6.362, 3.542, 5.624], [3.753, 7.246, 7.048], [2.174, 0.802, 6.838], [5.895, 6.155, 11.094], [5.979, 4.816, 6.554], [10.334, 9.829, 8.433], [5.356, 10.391, 7.723], [4.13, 4.898, 9.15], [1.809, 9.721, 6.81], [2.288, 7.827, 12.053], [7.648, 5.075, 13.17], [3.577, 0.885, 6.018], [9.464, 0.87, 10.425], [9.632, 4.211, 16.684], [8.53, 8.047, 12.704], [8.545, 7.534, 8.403], [8.221, 5.171, 22.638], [6.496, 1.554, 15.189], [2.969, 6.29, 22.934], [3.031, 6.003, 20.837], [1.177, 7.289, 19.233], [9.971, 1.038, 22.936], [1.003, 6.88, 16.74], [8.219, 7.697, 22.446], [3.975, 2.158, 15.711], [4.719, 3.706, 24.034], [4.711, 2.45, 22.451], [6.469, 7.663, 24.397], [2.969, 1.041, 22.936], [0.745, 3.903, 19.756], [6.471, 6.289, 22.929], [4.718, 8.955, 24.032], [2.972, 4.856, 24.464], [4.039, 2.157, 18.267], [1.941, 9.255, 17.503], [1.216, 7.696, 22.448], [8.226, 7.699, 20.321], [2.699, 0.614, 17.245], [4.965, 2.237, 20.26], [6.472, 4.854, 24.458], [1.217, 2.447, 22.453], [9.409, 9.31, 19.483], [5.756, 1.457, 17.134], [6.47, 1.039, 22.934], [9.97, 2.411, 24.406], [2.967, 7.663, 24.404], [6.469, -0.397, 24.461], [2.97, -0.395, 24.462], [4.719, -0.076, 22.642], [8.219, 2.447, 22.45], [5.3, 4.137, 19.949], [1.116, 5.704, 20.402], [8.081, 0.529, 19.416], [1.083, 2.052, 20.291], [5.832, 8.581, 17.85], [6.025, 6.393, 18.132], [1.726, 3.775, 16.6], [1.219, 8.952, 24.033], [8.22, 8.951, 24.031], [9.97, -0.398, 24.462], [7.1, -0.113, 17.48], [4.034, 7.553, 16.435], [6.682, 6.417, 20.733], [10.266, 8.222, 18.026], [9.797, 6.325, 20.869], [8.22, -0.078, 22.644], [4.866, 6.095, 19.888], [10.553, 2.242, 16.785], [9.969, 7.66, 24.4], [2.764, 7.404, 17.935], [3.031, 1.493, 20.724], [8.221, 3.705, 24.031], [6.465, 0.985, 20.805], [9.969, 4.854, 24.46], [4.252, 7.983, 19.13], [1.22, 3.703, 24.037], [6.693, 7.995, 16.029], [6.468, 2.414, 24.402], [8.83, 6.908, 18.48], [1.22, -0.08, 22.643], [1.222, 5.169, 22.644], [2.968, 2.414, 24.408], [9.972, 6.288, 22.931], [4.711, 7.699, 22.448], [9.834, 1.19, 20.654], [4.719, 5.173, 22.643], [6.901, 9.02, 19.553], [8.538, 3.74, 13.286], [8.138, 10.167, 15.25], [1.391, 0.867, 15.811], [4.654, 8.366, 14.118], [1.34, 1.54, 18.363], [5.359, 3.112, 14.528], [1.105, 6.426, 14.239], [7.664, 4.566, 18.342], [9.937, 9.111, 16.307], [1.299, 8.798, 14.747], [6.634, 4.977, 11.888], [9.666, 8.796, 13.502], [4.109, 4.932, 14.933], [3.697, 3.937, 16.91], [0.569, 5.203, 15.721], [5.349, 6.71, 15.252], [3.393, 5.417, 18.214], [0.544, 3.874, 14.067], [9.46, 1.931, 15.046], [4.586, -0.267, 17.281], [2.235, 5.383, 12.532], [6.686, 2.162, 18.77], [6.611, 5.136, 14.444]]}, "run_times": ["melt and quench of 2 cells with the learned potential PET-MAD, 64 runs (166 atoms): 2,729 to 7,114 s each on 4 vCPUs (AMD EPYC, Intel Xeon).", "r²SCAN relaxation, 127 runs (166 atoms): 375 to 3,554 s each on 16 vCPUs (AMD EPYC, Intel Xeon).", "HSE06 single point, 3 runs (166 atoms): 745 to 1,917 s each on 16 vCPUs (AMD EPYC, Intel Xeon)."]}